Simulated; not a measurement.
{"material": "amorphous SiO₂/largely crystalline HfO₂ with an oxide layer of 50% Ra and 50% Th", "family": "dipole layers between amorphous silica and largely crystalline hafnia", "design": {"dopant": "Ra", "codopant": "Th", "share": 50}, "added_cations_1e14_per_cm2": {"Ra": 3.63, "Th": 3.63}, "method": "Learned potentials made this structure. NEP89 quenched the two films, and PET-MAD relaxed them, and then, with every mass set to 25 u, melted the middle of the stack at 5000 K, held it at 3200 K for 4.5 ps, cooled it to 1400 K in 9 ps and then to 100 K, and relaxed it. r²SCAN at 500 eV (PAW, Γ point, dipole correction) then relaxed it for up to 12 steps, towards 0.12 eV/Å. Atoms tagged 0 stayed where the potentials put them, and those tagged 2 moved as one body. The undoped stacks' and crystalline oxides' values were calculated beforehand in the DFT code, with the same PAW files. A threshold shift is the vacuum step of a blank, which is the same stack with a layer of HfO₂, less this stack's.", "check_against_measurements": "This method missed its check: for six elements, differences between mean shifts were 0.32 V off, where 0.25 was allowed and predicting no change gives 0.44. That supports a large change's direction, and not its size. The other quantities are unchecked. No measured shift was compared for Ra. No measured shift was compared for Th.", "limits": "There is no silicon channel, gate metal or fixed charge, and the layer was put at the interface by hand. The potentials have no explicit long-range electrostatics. PET-MAD's energies favour large dipoles more than r²SCAN's do, so it probably exaggerates differences between layers. The slab's free faces can set its gap. The melt's height is fixed by an assumed volume for each oxide, which the added thickness mostly repeats.", "note": "This is one small glass. Its step scatters from glass to glass by 0.6 to 1.2 V, depending on the layer, so only the mean of many is a prediction. A state's shares are as the DFT code divides it among the atoms, and another division would give other shares.", "zero_of_the_shifts": "The blank only adds HfO₂ to HfO₂, which should shift nothing, yet its vacuum step lies 0.26 ± 0.05 V from that of the stack with no layer, for an unknown cause. So the zero of these shifts is unsure by about that much, and those from the blank were mostly more negative than the measured ones.", "threshold_shift_of_all_cells_V": {"mean": -0.759, "standard_error": 0.076, "cells": 128, "mean_from_the_stack_with_no_layer": -0.494}, "r2SCAN": {"vacuum_step_hafnia_less_silica_eV": -1.699, "slab_gap_eV": 3.609, "highest_filled_state_shares": {"O": 0.94, "Si": 0.02, "Hf": 0.01, "Ra": 0.02, "Th": 0.0}, "lowest_empty_state_shares": {"O": 0.4, "Si": 0.0, "Hf": 0.6, "Ra": 0.0, "Th": 0.0}, "threshold_shift_V": 0.284, "largest_force_left_eV_per_angstrom": 0.241, "dopants": {"Ra": {"effective_coordination_number": 6.07, "oxygen_bond_angstrom": 2.822, "share_of_its_oxygens_on_Si": 0.36, "share_of_its_oxygens_on_Hf": 0.73}, "Th": {"effective_coordination_number": 5.25, "oxygen_bond_angstrom": 2.293, "share_of_its_oxygens_on_Si": 0.67, "share_of_its_oxygens_on_Hf": 0.33}}, "Si_O_Si_bridges": 41, "oxygens_on_one_Si": 14, "O_O_bonds": 0}, "structure_from_the_learned_potentials": {"cell_angstrom": [10.5, 10.5, 30.0], "elements": "O O O O O Si Si O Si Si Si O Si Si O O O Si O Si Si O O Si Si Si O O O O O Si O O O O O O O O Si O O O Si O O O O O O O O Si O O O Si Si O Si Si Si O Si O Si O O O O O Hf O O O Hf O Hf O O O O O O O Hf O O O Hf Hf O O O O Hf O O O O O O Hf Hf O Hf O Hf O O Hf O O Hf Hf O O Hf O Hf O Hf O Hf O Hf O O Hf O Hf O O Hf O O O O O O O Hf Hf Ra Ra O Ra Th O Th Ra Th O O O O O O Th O O O O", "tags": "10101100000011110010110100110001001100111010000101011100101101001011011021122222121211221221222121211111111222211122211221121112221212122121121111111111111111111111", "positions_angstrom": [[9.909, 8.315, 11.259], [6.463, 9.793, 5.284], [7.094, 8.492, 12.498], [7.145, 3.904, 5.665], [3.667, 3.282, 13.902], [9.428, 0.868, 9.075], [5.062, 9.721, 6.122], [4.737, 3.018, 6.208], [2.286, 0.317, 6.202], [1.471, 7.931, 7.471], [6.609, 5.971, 8.557], [3.157, 4.156, 7.938], [1.953, 5.475, 11.812], [9.939, 7.157, 12.447], [1.175, 8.137, 9.079], [0.955, 6.633, 12.299], [5.326, 6.929, 8.183], [5.747, 4.28, 6.4], [1.89, 9.177, 11.38], [3.699, 2.698, 7.398], [0.628, 8.969, 10.355], [7.497, 3.829, 11.697], [3.79, 0.089, 5.566], [4.085, 4.888, 13.839], [8.681, 3.822, 6.233], [6.807, 9.943, 8.551], [10.361, 10.316, 9.883], [4.644, 9.169, 11.904], [4.597, 8.189, 6.012], [6.177, 4.528, 7.951], [0.676, 4.201, 8.577], [3.878, 2.006, 10.104], [8.748, 3.639, 7.853], [8.982, 10.395, 5.345], [8.713, 6.106, 12.268], [6.909, 5.922, 10.148], [1.889, 9.407, 6.913], [8.011, 6.479, 7.837], [9.769, 2.283, 9.805], [7.807, 0.66, 9.067], [2.142, 4.236, 9.204], [4.516, 2.015, 8.617], [9.689, 7.936, 13.833], [9.978, 0.842, 7.561], [9.97, 1.032, 5.945], [5.452, 10.163, 7.661], [8.366, 7.775, 5.522], [2.437, 2.849, 10.059], [2.732, 6.909, 7.219], [3.331, 0.555, 10.587], [0.962, 0.732, 5.338], [1.341, 2.349, 14.94], [4.742, 2.623, 11.263], [3.245, 9.972, 11.804], [9.45, 2.54, 5.586], [2.49, 1.681, 7.075], [9.581, 0.917, 15.816], [7.912, 9.303, 5.863], [0.553, 1.514, 16.087], [6.385, 9.236, 9.941], [9.066, 6.73, 6.577], [6.238, 9.483, 11.56], [4.341, 6.862, 6.873], [4.889, 5.607, 5.968], [8.041, 5.184, 11.093], [9.337, 5.275, 5.895], [9.729, 3.748, 9.11], [3.038, 0.246, 13.233], [0.046, 7.358, 6.907], [2.269, 5.492, 10.203], [9.306, 4.901, 10.12], [7.828, 9.237, 7.497], [9.532, 9.382, 23.176], [4.112, 5.948, 21.073], [6.217, 0.276, 19.46], [0.145, 0.632, 22.896], [6.864, 7.631, 24.267], [5.712, 2.382, 24.706], [4.273, 2.38, 23.186], [2.904, 9.373, 24.649], [9.509, 4.108, 19.121], [0.46, 5.882, 24.712], [3.681, 5.85, 15.066], [5.713, 5.885, 24.706], [6.183, 6.006, 17.232], [6.85, 2.659, 20.213], [6.865, 4.132, 24.272], [2.903, 5.876, 24.66], [4.142, 2.306, 21.036], [0.146, 4.13, 22.899], [9.53, 2.382, 23.179], [2.7, 7.443, 20.513], [2.867, 0.63, 22.701], [5.393, 4.13, 22.89], [2.904, 2.372, 24.665], [4.156, 2.408, 17.048], [9.531, 5.882, 23.175], [4.538, 4.19, 19.071], [0.461, 2.379, 24.716], [0.986, 0.374, 19.684], [6.884, 5.631, 20.283], [8.983, 0.864, 18.858], [1.885, 5.467, 19.888], [5.339, 2.202, 18.757], [3.19, 4.112, 20.625], [0.464, 2.532, 17.37], [0.015, 6.035, 19.205], [5.394, 7.628, 22.881], [4.276, 5.878, 23.186], [2.87, 7.618, 22.7], [8.152, 2.385, 24.644], [7.957, 7.539, 20.53], [3.63, 9.345, 20.794], [3.816, 7.482, 18.806], [1.613, 7.627, 24.285], [1.611, 4.127, 24.292], [8.12, 4.132, 22.687], [9.345, 5.919, 21.08], [7.451, 1.216, 15.888], [8.12, 0.636, 22.687], [6.861, 0.632, 24.269], [0.261, 5.936, 17.299], [2.683, 0.801, 20.551], [8.152, 9.382, 24.637], [5.428, 6.127, 18.975], [8.717, 9.391, 20.925], [0.007, 2.128, 19.286], [2.868, 4.119, 22.708], [0.462, 9.379, 24.713], [4.277, 9.378, 23.178], [8.889, 7.24, 18.844], [1.613, 0.628, 24.287], [6.836, 2.286, 17.452], [0.148, 7.632, 22.891], [8.143, 4.11, 20.616], [5.713, 9.382, 24.699], [8.152, 5.886, 24.639], [0.951, 7.824, 19.758], [8.123, 7.63, 22.684], [6.225, 8.036, 19.594], [1.752, 2.737, 20.206], [5.391, 0.632, 22.884], [4.835, 9.392, 18.851], [7.894, 0.736, 20.48], [2.492, 4.554, 16.802], [8.425, 4.747, 16.375], [6.817, 0.44, 12.051], [5.733, 7.656, 14.838], [8.778, 9.957, 13.31], [7.663, 9.793, 15.207], [6.156, 2.693, 12.987], [10.299, 9.186, 17.683], [1.623, 2.112, 12.666], [9.328, 2.316, 21.064], [1.569, 0.282, 16.44], [7.834, 2.65, 14.637], [5.706, 4.892, 13.718], [1.15, 4.138, 12.209], [5.697, 1.116, 14.83], [3.703, 0.818, 15.695], [3.394, 5.582, 12.514], [3.793, 0.698, 18.908], [10.395, 0.875, 12.796], [4.779, 9.6, 16.884]]}, "structure_after_r2SCAN": {"cell_angstrom": [10.5, 10.5, 30.0], "elements": "O O O O O Si Si O Si Si Si O Si Si O O O Si O Si Si O O Si Si Si O O O O O Si O O O O O O O O Si O O O Si O O O O O O O O Si O O O Si Si O Si Si Si O Si O Si O O O O O Hf O O O Hf O Hf O O O O O O O Hf O O O Hf Hf O O O O Hf O O O O O O Hf Hf O Hf O Hf O O Hf O O Hf Hf O O Hf O Hf O Hf O Hf O Hf O O Hf O Hf O O Hf O O O O O O O Hf Hf Ra Ra O Ra Th O Th Ra Th O O O O O O Th O O O O", "tags": "10101100000011110010110100110001001100111010000101011100101101001011011021122222121211221221222121211111111222211122211221121112221212122121121111111111111111111111", "positions_angstrom": [[9.848, 8.065, 11.053], [6.463, 9.793, 5.284], [6.809, 8.344, 12.493], [7.145, 3.904, 5.665], [3.528, 3.068, 13.964], [9.408, 0.842, 9.064], [5.062, 9.721, 6.122], [4.737, 3.018, 6.208], [2.286, 0.317, 6.202], [1.471, 7.931, 7.471], [6.609, 5.971, 8.557], [3.157, 4.156, 7.938], [1.885, 5.35, 11.813], [9.932, 7.117, 12.397], [1.188, 8.104, 9.052], [0.956, 6.55, 12.374], [5.326, 6.929, 8.183], [5.747, 4.28, 6.4], [1.72, 9.145, 11.349], [3.699, 2.698, 7.398], [0.522, 8.871, 10.29], [7.412, 3.822, 11.81], [3.79, 0.089, 5.566], [3.879, 4.676, 13.917], [8.681, 3.822, 6.233], [6.807, 9.943, 8.551], [10.312, 10.261, 9.849], [4.431, 9.154, 11.828], [4.597, 8.189, 6.012], [6.177, 4.528, 7.951], [0.676, 4.201, 8.577], [3.811, 1.929, 10.069], [8.748, 3.639, 7.853], [8.982, 10.395, 5.345], [8.706, 6.058, 12.281], [6.896, 5.89, 10.149], [1.889, 9.407, 6.913], [8.011, 6.479, 7.837], [9.823, 2.252, 9.807], [7.791, 0.673, 9.067], [2.144, 4.23, 9.203], [4.516, 2.015, 8.617], [9.689, 8.004, 13.716], [9.978, 0.842, 7.561], [9.97, 1.032, 5.945], [5.452, 10.163, 7.661], [8.366, 7.775, 5.522], [2.404, 2.822, 10.028], [2.732, 6.909, 7.219], [3.215, 0.433, 10.304], [0.962, 0.732, 5.338], [0.792, 2.21, 14.541], [4.707, 2.428, 11.246], [3.068, 9.993, 11.622], [9.45, 2.54, 5.586], [2.49, 1.681, 7.075], [9.158, 0.595, 15.46], [7.912, 9.303, 5.863], [0.059, 1.358, 15.734], [6.346, 9.217, 9.924], [9.066, 6.73, 6.577], [6.052, 9.388, 11.533], [4.341, 6.862, 6.873], [4.889, 5.607, 5.968], [7.985, 5.136, 11.139], [9.337, 5.275, 5.895], [9.732, 3.741, 9.107], [2.709, 0.405, 12.918], [0.046, 7.358, 6.907], [2.228, 5.478, 10.206], [9.245, 4.812, 10.158], [7.828, 9.237, 7.497], [8.527, 9.321, 22.828], [3.137, 5.897, 20.765], [5.362, 0.224, 19.103], [-0.86, 0.571, 22.549], [5.859, 7.57, 23.919], [4.707, 2.321, 24.358], [3.268, 2.319, 22.839], [1.899, 9.312, 24.301], [8.622, 4.046, 18.754], [-0.545, 5.821, 24.364], [3.237, 5.67, 14.988], [4.708, 5.824, 24.358], [5.318, 6.165, 17.012], [5.941, 2.572, 19.991], [5.86, 4.071, 23.924], [1.898, 5.815, 24.312], [3.169, 2.261, 20.717], [-0.859, 4.069, 22.552], [8.524, 2.321, 22.831], [1.771, 7.412, 20.172], [1.862, 0.569, 22.353], [4.388, 4.069, 22.543], [1.899, 2.311, 24.317], [3.259, 2.44, 16.854], [8.526, 5.821, 22.827], [3.641, 4.179, 18.798], [-0.544, 2.318, 24.368], [0.038, 0.32, 19.288], [5.993, 5.559, 19.916], [8.02, 0.873, 18.291], [0.976, 5.409, 19.46], [4.415, 2.192, 18.501], [2.233, 4.069, 20.263], [-0.249, 2.399, 16.972], [-0.906, 5.992, 18.867], [4.389, 7.567, 22.533], [3.27, 5.817, 22.838], [1.865, 7.557, 22.353], [7.146, 2.324, 24.296], [7.042, 7.498, 20.154], [2.672, 9.299, 20.527], [2.876, 7.492, 18.471], [0.608, 7.566, 23.938], [0.606, 4.066, 23.944], [7.115, 4.071, 22.339], [8.41, 5.846, 20.748], [6.993, 1.06, 16.071], [7.115, 0.575, 22.339], [5.856, 0.571, 23.922], [-0.596, 6.019, 16.983], [1.722, 0.741, 20.2], [7.146, 9.321, 24.289], [4.484, 6.12, 18.679], [7.806, 9.358, 20.605], [-0.874, 2.075, 18.848], [1.863, 4.059, 22.36], [-0.544, 9.318, 24.366], [3.272, 9.317, 22.83], [7.993, 7.24, 18.504], [0.608, 0.567, 23.94], [5.929, 2.302, 17.25], [-0.857, 7.571, 22.544], [7.236, 4.042, 20.25], [4.708, 9.321, 24.352], [7.147, 5.825, 24.291], [0.0, 7.76, 19.528], [7.117, 7.569, 22.337], [5.277, 7.997, 19.362], [0.802, 2.679, 19.851], [4.386, 0.571, 22.537], [3.94, 9.371, 18.517], [7.023, 0.679, 20.059], [1.557, 4.535, 16.43], [7.428, 4.85, 16.072], [6.595, 0.324, 12.096], [4.99, 7.763, 14.794], [8.323, 9.795, 13.55], [7.183, 9.561, 15.491], [6.011, 2.574, 13.037], [9.683, 8.978, 17.203], [0.88, 1.899, 12.249], [8.434, 2.223, 20.674], [1.139, 0.213, 16.111], [7.51, 2.465, 14.795], [5.511, 4.723, 13.942], [0.982, 4.042, 12.082], [5.399, 0.959, 14.767], [3.212, 0.991, 15.277], [3.344, 5.278, 12.47], [2.903, 0.636, 18.644], [9.686, 0.744, 12.527], [4.041, 9.605, 16.601]]}, "run_times": ["melt and quench of 2 cells with the learned potential PET-MAD, 64 runs (164 atoms): 2,146 to 8,077 s each on 4 vCPUs (AMD EPYC, Intel Xeon).", "r²SCAN relaxation, 128 runs (164 atoms): 296 to 2,464 s each on 16 vCPUs (AMD EPYC, Intel Xeon).", "HSE06 single point, 4 runs (164 atoms): 992 to 1,272 s each on 16 vCPUs (Intel Xeon)."]}